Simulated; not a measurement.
{"material": "amorphous SiO₂/largely crystalline HfO₂ with an oxide layer of Nb, at 10.9×10¹⁴ cations/cm²", "family": "thinner and thicker dipole layers between amorphous silica and largely crystalline hafnia", "design": {"dopant": "Nb", "codopant": null, "share": 50, "cations": 12}, "added_cations_1e14_per_cm2": {"Nb": 10.88}, "method": "Learned potentials made this structure. NEP89 quenched the two films, and PET-MAD relaxed them, and then, with every mass set to 25 u, melted the middle of the stack at 5000 K, held it at 3200 K for 4.5 ps, cooled it to 1400 K in 9 ps and then to 100 K, and relaxed it. r²SCAN at 500 eV (PAW, Γ point, dipole correction) then relaxed it for up to 12 steps, towards 0.12 eV/Å. Atoms tagged 0 stayed where the potentials put them, and those tagged 2 moved as one body. The undoped stacks' and crystalline oxides' values were calculated beforehand in the DFT code, with the same PAW files. A threshold shift is the vacuum step of a blank, which is the same stack with a layer of HfO₂, less this stack's. The blank's layer has as many cations as this one. What HSE06 adds to the blank is taken from a blank with eight. No cell was tested for whether bonds still join the silica to the hafnia.", "check_against_measurements": "At this dose the method failed its check. With La, Al and Y, mean shifts from the blank were 0.37 V off, where predicting no shift gives 0.29, though the three came out in the measured order. From the stack with no layer, which wasn't the check's zero, they were 0.20 V off. The measured values were interpolated or scaled from other doses, and the other elements and quantities are unchecked at this one. No measured shift was compared for Nb.", "limits": "There is no silicon channel, gate metal or fixed charge, and the layer was put at the interface by hand. The potentials have no explicit long-range electrostatics. PET-MAD's energies favour large dipoles more than r²SCAN's do, so it probably exaggerates differences between layers. The slab's free faces can set its gap. The melt's height is fixed by an assumed volume for each oxide, which the added thickness mostly repeats.", "note": "This is one small glass. Its step scatters from glass to glass by 0.6 to 1.2 V, depending on the layer, so only the mean of many is a prediction. A state's shares are as the DFT code divides it among the atoms, and another division would give other shares.", "zero_of_the_shifts": "The blank only adds HfO₂ to HfO₂, which should shift nothing, yet its vacuum step lies 0.41 ± 0.05 V from that of the stack with no layer, for an unknown cause. So the zero of these shifts is unsure by about that much, and those from the blank were mostly more negative than the measured ones.", "threshold_shift_of_all_cells_V": {"mean": -0.447, "standard_error": 0.063, "cells": 127, "mean_from_the_stack_with_no_layer": -0.03}, "r2SCAN": {"vacuum_step_hafnia_less_silica_eV": -1.52, "slab_gap_eV": 3.296, "highest_filled_state_shares": {"Si": 0.0, "O": 0.94, "Hf": 0.05, "Nb": 0.01}, "lowest_empty_state_shares": {"Si": 0.0, "O": 0.31, "Hf": 0.02, "Nb": 0.66}, "threshold_shift_V": 0.156, "largest_force_left_eV_per_angstrom": 0.107, "dopants": {"Nb": {"effective_coordination_number": 4.93, "oxygen_bond_angstrom": 1.934, "share_of_its_oxygens_on_Si": 0.26, "share_of_its_oxygens_on_Hf": 0.51}}, "Si_O_Si_bridges": 42, "oxygens_on_one_Si": 12, "O_O_bonds": 0}, "structure_from_the_learned_potentials": {"cell_angstrom": [10.5, 10.5, 32.0], "elements": "Si O O O O Si Si O O O Si O Si O O Si Si O Si Si O O O O O O O Si O O Si O O O O O O O Si O Si Si O O Si O Si O O O O Si O O O O Si O O O Si O O Si O O Si O O Si Si Si O O O O Hf O O Hf Hf O O O O O Hf O O O O O Hf O O O Hf O O O O O O Hf O O Hf Hf Hf O O O O O Hf O O Hf Hf Hf O O Hf O O Hf O O O O Hf Hf O O Hf O Hf O Hf Hf O Hf Hf O Nb O O O O Nb O O O O O O O Nb Nb O O O O O O O Nb O O Nb O O O O Nb Nb O O Nb Nb O O Nb Nb O O", "tags": "111110100100100011010101010011010011110010011010100100100001111001011011112111211211121112121122212211112122121221111112222221212122112222122222111111111111111111111111111111111111111111", "positions_angstrom": [[5.831, 4.808, 16.027], [6.793, 8.332, 12.554], [2.741, 8.813, 11.629], [8.64, 10.206, 12.856], [8.051, 4.928, 13.04], [1.683, 9.349, 6.179], [9.148, 6.94, 9.818], [3.358, 4.165, 8.775], [4.925, 0.256, 5.936], [8.366, 8.243, 10.376], [9.61, 0.079, 6.363], [5.833, 0.377, 8.403], [3.587, 2.136, 11.738], [0.012, 7.313, 9.055], [5.95, 8.423, 5.607], [5.747, 9.278, 8.673], [8.088, 2.183, 10.304], [3.034, 3.598, 12.261], [7.364, 8.308, 6.451], [6.475, 1.516, 12.647], [2.105, 6.207, 8.022], [0.113, 4.172, 12.46], [8.967, 1.576, 6.185], [7.828, 3.755, 10.695], [4.511, 8.769, 7.728], [5.738, 8.728, 10.193], [7.072, 8.589, 8.034], [4.584, 9.181, 6.134], [6.891, 1.333, 11.048], [2.667, 0.889, 12.145], [1.116, 0.447, 8.484], [4.949, 2.029, 12.581], [8.209, 4.13, 6.875], [3.106, 8.949, 5.456], [6.863, 6.303, 10.967], [1.482, 6.535, 12.161], [5.574, 4.516, 11.966], [6.294, 0.173, 13.571], [8.014, 2.541, 7.107], [8.266, 6.064, 8.776], [6.902, 7.915, 11.019], [0.682, 6.831, 7.65], [0.907, 7.991, 6.572], [0.482, 10.107, 12.242], [7.38, 9.48, 13.513], [1.533, 2.036, 8.469], [9.789, 0.688, 12.33], [8.243, 2.182, 8.679], [1.38, 4.914, 10.185], [2.145, 10.183, 7.491], [6.48, 2.259, 6.699], [1.874, 10.165, 11.469], [10.131, 0.107, 7.921], [10.202, 5.732, 6.994], [7.587, 2.48, 13.309], [7.892, 6.78, 6.282], [8.597, 5.654, 7.226], [3.987, 2.076, 7.509], [8.492, 9.428, 6.044], [9.623, 6.051, 11.072], [0.528, 5.37, 11.487], [3.418, 6.573, 10.278], [9.432, 1.459, 10.916], [5.31, 1.259, 7.14], [0.48, 10.253, 5.485], [3.665, 2.05, 10.128], [3.064, 2.584, 8.707], [1.474, 10.368, 9.927], [4.024, 6.736, 12.737], [2.675, 5.5, 9.342], [2.883, 7.227, 11.686], [7.149, 4.868, 11.684], [4.04, 9.554, 19.128], [1.402, 2.853, 17.214], [1.957, 9.356, 24.73], [0.32, 7.946, 22.633], [7.163, 9.556, 21.304], [9.785, 1.941, 18.4], [8.955, 9.356, 24.729], [1.246, 1.328, 18.731], [2.095, 6.836, 22.386], [3.707, 9.03, 26.543], [7.188, 5.43, 22.876], [0.85, 7.863, 15.512], [8.871, 3.268, 21.022], [1.953, 1.384, 24.529], [2.224, 6.542, 19.051], [1.919, 8.291, 20.805], [3.573, 2.789, 22.286], [5.456, 4.105, 24.729], [9.242, 7.172, 17.223], [8.957, 4.108, 24.732], [3.7, 9.574, 21.166], [0.297, 5.816, 19.672], [3.706, 1.338, 26.483], [0.205, 6.59, 26.494], [3.708, 10.469, 25.012], [10.381, 5.474, 22.844], [7.206, 6.588, 26.488], [1.957, 4.108, 24.728], [0.154, 0.233, 22.718], [5.713, 5.66, 20.946], [5.426, 0.293, 21.12], [5.347, 1.739, 22.433], [0.209, 3.778, 26.542], [7.296, 0.267, 22.933], [5.456, 7.884, 26.119], [0.205, 10.471, 25.014], [0.171, 4.287, 21.162], [7.205, 3.779, 26.544], [0.182, 2.779, 22.749], [0.205, 9.032, 26.542], [8.954, 1.385, 24.532], [3.583, 0.31, 22.865], [3.905, 4.497, 21.1], [8.951, 8.499, 21.036], [1.157, 2.62, 20.398], [8.923, 1.731, 22.446], [8.998, 6.988, 22.496], [8.955, 7.885, 26.12], [8.957, 6.636, 24.535], [3.708, 6.588, 26.491], [5.456, 2.633, 26.118], [5.454, 1.384, 24.533], [0.206, 1.338, 26.485], [1.842, 1.692, 22.303], [7.204, 9.03, 26.543], [4.042, 5.523, 22.942], [5.454, 6.632, 24.535], [8.6, 5.828, 20.852], [8.956, 2.633, 26.118], [1.955, 7.886, 26.123], [1.273, 8.064, 18.217], [3.314, 1.947, 18.552], [0.206, 5.223, 25.02], [5.457, 9.355, 24.727], [3.707, 5.222, 25.018], [7.207, 1.337, 26.49], [0.276, 9.436, 21.141], [7.207, 5.22, 25.017], [1.955, 6.636, 24.538], [1.956, 2.633, 26.115], [7.207, 10.471, 25.016], [3.706, 3.779, 26.543], [8.561, 3.094, 17.248], [5.31, 4.538, 14.518], [7.178, 7.1, 18.553], [7.077, 9.692, 19.251], [6.506, 6.304, 16.02], [7.186, 4.242, 21.229], [7.001, 3.818, 16.431], [6.022, 8.867, 17.009], [3.83, 8.082, 22.702], [5.579, 3.203, 20.837], [5.506, 8.253, 20.794], [4.106, 7.025, 18.214], [10.47, 10.134, 19.179], [5.305, 8.31, 18.684], [9.267, 3.542, 13.738], [10.138, 1.873, 13.366], [2.943, 4.526, 19.286], [3.38, 6.487, 20.724], [1.975, 4.846, 21.798], [7.064, 7.965, 22.722], [2.025, 0.311, 20.747], [4.526, 4.397, 16.877], [4.137, 4.884, 13.14], [9.221, 2.761, 15.593], [10.232, 5.022, 14.873], [8.745, 5.929, 18.861], [7.766, 8.696, 14.882], [1.244, 0.045, 16.959], [8.91, 9.677, 17.158], [9.511, 4.684, 17.638], [3.023, 3.522, 17.694], [7.53, 7.813, 16.547], [7.144, 2.806, 22.673], [1.854, 5.546, 17.166], [5.437, 6.926, 22.393], [8.505, 0.319, 18.709], [2.613, 5.31, 14.49], [7.42, 1.596, 17.925], [1.191, 5.954, 15.469], [0.308, 9.003, 17.016], [7.564, 4.439, 19.14], [8.618, 0.588, 20.752]]}, "structure_after_r2SCAN": {"cell_angstrom": [10.5, 10.5, 32.0], "elements": "Si O O O O Si Si O O O Si O Si O O Si Si O Si Si O O O O O O O Si O O Si O O O O O O O Si O Si Si O O Si O Si O O O O Si O O O O Si O O O Si O O Si O O Si O O Si Si Si O O O O Hf O O Hf Hf O O O O O Hf O O O O O Hf O O O Hf O O O O O O Hf O O Hf Hf Hf O O O O O Hf O O Hf Hf Hf O O Hf O O Hf O O O O Hf Hf O O Hf O Hf O Hf Hf O Hf Hf O Nb O O O O Nb O O O O O O O Nb Nb O O O O O O O Nb O O Nb O O O O Nb Nb O O Nb Nb O O Nb Nb O O", "tags": "111110100100100011010101010011010011110010011010100100100001111001011011112111211211121112121122212211112122121221111112222221212122112222122222111111111111111111111111111111111111111111", "positions_angstrom": [[5.455, 4.72, 16.223], [6.798, 8.269, 12.574], [2.673, 8.827, 11.646], [8.607, 10.131, 13.106], [7.983, 4.88, 13.034], [1.683, 9.349, 6.179], [9.15, 6.926, 9.819], [3.358, 4.165, 8.775], [4.925, 0.256, 5.936], [8.357, 8.211, 10.404], [9.61, 0.079, 6.363], [5.833, 0.377, 8.403], [3.497, 2.148, 11.762], [0.012, 7.313, 9.055], [5.95, 8.423, 5.607], [5.747, 9.278, 8.673], [7.988, 2.139, 10.302], [2.943, 3.603, 12.319], [7.364, 8.308, 6.451], [6.379, 1.473, 12.6], [2.105, 6.207, 8.022], [0.066, 4.163, 12.482], [8.967, 1.576, 6.185], [7.674, 3.706, 10.7], [4.511, 8.769, 7.728], [5.742, 8.722, 10.196], [7.072, 8.589, 8.034], [4.584, 9.181, 6.134], [6.768, 1.277, 10.998], [2.55, 0.914, 12.161], [1.116, 0.447, 8.484], [4.868, 2.031, 12.577], [8.209, 4.13, 6.875], [3.106, 8.949, 5.456], [6.803, 6.27, 10.954], [1.432, 6.531, 12.144], [5.481, 4.555, 12.095], [6.173, 0.12, 13.495], [8.014, 2.541, 7.107], [8.266, 6.064, 8.776], [6.884, 7.884, 11.028], [0.682, 6.831, 7.65], [0.907, 7.991, 6.572], [0.38, 10.069, 12.235], [7.251, 9.425, 13.595], [1.533, 2.036, 8.469], [9.672, 0.625, 12.41], [8.243, 2.182, 8.679], [1.382, 4.894, 10.189], [2.145, 10.183, 7.491], [6.48, 2.259, 6.699], [1.784, 10.169, 11.483], [10.131, 0.107, 7.921], [10.202, 5.732, 6.994], [7.524, 2.41, 13.24], [7.892, 6.78, 6.282], [8.597, 5.654, 7.226], [3.987, 2.076, 7.509], [8.492, 9.428, 6.044], [9.6, 6.002, 11.051], [0.506, 5.34, 11.482], [3.388, 6.581, 10.297], [9.282, 1.384, 10.992], [5.31, 1.259, 7.14], [0.48, 10.253, 5.485], [3.619, 2.069, 10.154], [3.064, 2.584, 8.707], [1.429, 10.367, 9.934], [3.945, 6.757, 12.782], [2.675, 5.5, 9.342], [2.833, 7.24, 11.697], [7.044, 4.84, 11.699], [3.451, 9.59, 19.339], [0.959, 2.855, 17.504], [1.365, 9.54, 24.972], [-0.328, 8.112, 22.932], [6.57, 9.699, 21.531], [9.305, 1.893, 18.581], [8.364, 9.54, 24.971], [0.75, 1.342, 19.031], [1.433, 6.931, 22.612], [3.115, 9.214, 26.785], [6.665, 5.589, 23.112], [0.466, 7.833, 15.735], [8.262, 3.369, 21.223], [1.361, 1.567, 24.771], [1.722, 6.432, 19.117], [1.34, 8.519, 21.232], [2.992, 2.923, 22.542], [4.864, 4.288, 24.971], [8.694, 7.022, 17.348], [8.365, 4.292, 24.974], [3.099, 9.685, 21.392], [-0.183, 5.824, 19.808], [3.114, 1.521, 26.725], [-0.387, 6.773, 26.736], [3.116, 10.653, 25.254], [9.876, 5.668, 23.072], [6.615, 6.772, 26.73], [1.366, 4.292, 24.969], [-0.43, 0.405, 22.985], [5.09, 5.815, 21.246], [4.843, 0.426, 21.343], [4.767, 1.863, 22.664], [-0.383, 3.962, 26.784], [6.702, 0.427, 23.156], [4.864, 8.068, 26.361], [-0.387, 10.655, 25.255], [-0.431, 4.415, 21.374], [6.613, 3.962, 26.786], [-0.422, 2.936, 22.97], [-0.386, 9.216, 26.784], [8.362, 1.568, 24.774], [2.998, 0.446, 23.095], [3.318, 4.624, 21.365], [8.343, 8.607, 21.28], [0.562, 2.732, 20.608], [8.334, 1.864, 22.665], [8.392, 7.122, 22.731], [8.364, 8.068, 26.362], [8.366, 6.819, 24.777], [3.116, 6.772, 26.733], [4.864, 2.816, 26.36], [4.862, 1.567, 24.774], [-0.386, 1.522, 26.727], [1.252, 1.856, 22.54], [6.612, 9.213, 26.785], [3.4, 5.706, 23.183], [4.862, 6.815, 24.777], [8.161, 5.893, 21.086], [8.364, 2.817, 26.36], [1.363, 8.069, 26.365], [0.817, 8.07, 18.469], [2.851, 1.853, 18.838], [-0.385, 5.407, 25.262], [4.865, 9.538, 24.969], [3.115, 5.406, 25.26], [6.615, 1.521, 26.732], [-0.341, 9.576, 21.447], [6.615, 5.404, 25.259], [1.363, 6.819, 24.78], [1.364, 2.817, 26.357], [6.616, 10.655, 25.258], [3.114, 3.963, 26.785], [8.264, 2.957, 17.224], [5.032, 4.448, 14.678], [6.723, 7.264, 18.782], [6.497, 9.824, 19.468], [6.008, 6.263, 16.294], [6.604, 4.389, 21.49], [6.692, 3.781, 16.578], [5.524, 8.879, 17.185], [3.254, 8.205, 22.925], [4.995, 3.339, 21.108], [4.928, 8.37, 21.023], [3.674, 7.032, 18.436], [9.941, 10.138, 19.427], [4.771, 8.406, 18.882], [9.192, 3.507, 13.722], [10.074, 1.836, 13.402], [2.559, 4.49, 19.465], [2.656, 6.579, 20.879], [1.383, 4.912, 22.013], [6.466, 8.133, 22.984], [1.446, 0.469, 20.975], [4.16, 4.215, 17.04], [4.004, 4.904, 13.223], [8.995, 2.729, 15.584], [10.094, 4.947, 14.939], [8.144, 5.937, 19.067], [7.38, 8.664, 15.032], [0.727, 0.03, 17.199], [8.431, 9.525, 17.428], [8.902, 4.55, 17.974], [2.642, 3.402, 17.928], [7.043, 7.819, 16.726], [6.567, 2.959, 22.924], [1.535, 5.472, 17.238], [4.834, 7.104, 22.663], [8.021, 0.294, 18.889], [2.436, 5.442, 14.536], [7.067, 1.473, 17.817], [0.982, 5.966, 15.528], [-0.132, 8.962, 17.218], [6.808, 4.68, 19.462], [8.089, 0.675, 20.968]]}, "run_times": ["melt and quench of 2 cells with the learned potential PET-MAD, 64 runs (186 atoms): 3,165 to 6,610 s each on 4 vCPUs (AMD EPYC, Intel Xeon).", "r²SCAN relaxation, 128 runs (186 atoms): 113 to 1,153 s each on 16 vCPUs (AMD EPYC, Intel Xeon).", "HSE06 single point, 4 runs (186 atoms): 591 to 1,228 s each on 16 vCPUs (AMD EPYC, Intel Xeon)."]}